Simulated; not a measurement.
{"material": "amorphous SiO₂/largely crystalline HfO₂ with an oxide layer of 75% Ga and 25% Nb", "family": "dipole layers between amorphous silica and largely crystalline hafnia", "design": {"dopant": "Nb", "codopant": "Ga", "share": 75}, "added_cations_1e14_per_cm2": {"Ga": 5.44, "Nb": 1.81}, "method": "Learned potentials made this structure. NEP89 quenched the two films, and PET-MAD relaxed them, and then, with every mass set to 25 u, melted the middle of the stack at 5000 K, held it at 3200 K for 4.5 ps, cooled it to 1400 K in 9 ps and then to 100 K, and relaxed it. r²SCAN at 500 eV (PAW, Γ point, dipole correction) then relaxed it for up to 12 steps, towards 0.12 eV/Å. Atoms tagged 0 stayed where the potentials put them, and those tagged 2 moved as one body. The undoped stacks' and crystalline oxides' values were calculated beforehand in the DFT code, with the same PAW files. A threshold shift is the vacuum step of a blank, which is the same stack with a layer of HfO₂, less this stack's.", "check_against_measurements": "This method missed its check: for six elements, differences between mean shifts were 0.32 V off, where 0.25 was allowed and predicting no change gives 0.44. That supports a large change's direction, and not its size. The other quantities are unchecked. No measured shift was compared for Ga. No measured shift was compared for Nb.", "limits": "There is no silicon channel, gate metal or fixed charge, and the layer was put at the interface by hand. The potentials have no explicit long-range electrostatics. PET-MAD's energies favour large dipoles more than r²SCAN's do, so it probably exaggerates differences between layers. The slab's free faces can set its gap. The melt's height is fixed by an assumed volume for each oxide, which the added thickness mostly repeats.", "note": "This is one small glass. Its step scatters from glass to glass by 0.6 to 1.2 V, depending on the layer, so only the mean of many is a prediction. A state's shares are as the DFT code divides it among the atoms, and another division would give other shares.", "zero_of_the_shifts": "The blank only adds HfO₂ to HfO₂, which should shift nothing, yet its vacuum step lies 0.26 ± 0.05 V from that of the stack with no layer, for an unknown cause. So the zero of these shifts is unsure by about that much, and those from the blank were mostly more negative than the measured ones.", "threshold_shift_of_all_cells_V": {"mean": 0.107, "standard_error": 0.062, "cells": 126, "mean_from_the_stack_with_no_layer": 0.369}, "r2SCAN": {"vacuum_step_hafnia_less_silica_eV": -0.987, "slab_gap_eV": 3.621, "highest_filled_state_shares": {"O": 0.94, "Si": 0.0, "Hf": 0.06, "Nb": 0.0, "Ga": 0.0}, "lowest_empty_state_shares": {"O": 0.4, "Si": 0.01, "Hf": 0.04, "Nb": 0.4, "Ga": 0.15}, "threshold_shift_V": -0.658, "largest_force_left_eV_per_angstrom": 0.119, "dopants": {"Ga": {"effective_coordination_number": 3.91, "oxygen_bond_angstrom": 1.852, "share_of_its_oxygens_on_Si": 0.15, "share_of_its_oxygens_on_Hf": 0.65}, "Nb": {"effective_coordination_number": 4.13, "oxygen_bond_angstrom": 1.87, "share_of_its_oxygens_on_Si": 0.33, "share_of_its_oxygens_on_Hf": 0.22}}, "Si_O_Si_bridges": 44, "oxygens_on_one_Si": 8, "O_O_bonds": 0}, "structure_from_the_learned_potentials": {"cell_angstrom": [10.5, 10.5, 29.0], "elements": "O O O O O O Si Si Si O O O Si O Si Si Si Si O O O O O Si O O O Si O O Si O O O Si O O O Si O O Si O O O O O Si Si O Si O O O O O Si O O Si O Si O Si Si Si O O Si O O O O Hf Hf O Hf Hf O O Hf O O O Hf O O O O O O O Hf O Hf O O O O O Hf Hf O O O Hf Hf Hf O Hf O Hf O O O Hf O Hf O O O O O Hf O O O O O Hf O O Hf O Hf O O O Hf O O Hf Hf O Nb O O Ga O Ga O O O O Ga O O O O Ga Nb O O Ga Ga O", "tags": "1100110000001101000110000111010110110110110000010000101110000101010101111222211212222121212221212122212221121111211212122121111222121111111122121111111111111111111111", "positions_angstrom": [[1.751, 4.86, 12.796], [3.433, 5.586, 10.828], [2.245, 6.961, 6.01], [9.739, 0.756, 5.224], [0.532, 2.177, 11.42], [6.778, 0.117, 10.548], [4.377, 3.445, 6.792], [8.325, 4.834, 6.572], [2.793, 5.748, 6.939], [3.972, 4.904, 6.16], [1.731, 2.239, 8.862], [9.006, 8.667, 5.552], [6.003, 2.296, 14.248], [5.668, 3.801, 13.694], [6.05, 4.673, 8.8], [7.28, 0.538, 12.06], [5.438, 9.182, 6.628], [8.047, 7.608, 6.349], [8.058, 1.578, 6.995], [1.219, 4.441, 10.269], [4.086, 8.024, 10.378], [2.16, 9.079, 7.761], [0.265, 2.458, 6.8], [9.608, 6.411, 8.583], [4.755, 3.789, 8.352], [7.138, 4.012, 9.831], [10.33, 8.684, 12.4], [0.979, 8.546, 11.292], [3.973, 8.956, 5.953], [5.751, 6.223, 15.822], [6.451, 1.424, 6.872], [8.697, 1.356, 12.198], [5.755, 6.879, 13.131], [10.213, 9.863, 7.431], [8.697, 4.241, 10.227], [9.67, 3.148, 9.461], [1.187, 9.284, 5.353], [5.593, 6.07, 9.446], [1.893, 5.462, 11.314], [9.506, 5.06, 7.685], [9.186, 5.813, 10.033], [3.798, 9.394, 11.176], [5.422, 9.258, 8.271], [1.712, 4.614, 7.41], [3.032, 2.526, 6.678], [6.487, 8.022, 6.222], [5.645, 2.652, 6.16], [4.079, 6.566, 9.703], [9.346, 2.083, 6.134], [3.34, 6.514, 8.251], [2.411, 8.58, 6.225], [6.914, 4.845, 7.419], [6.18, 1.388, 12.898], [8.411, 7.38, 7.958], [0.501, 9.31, 9.936], [7.569, 9.608, 12.825], [0.712, 2.924, 9.992], [0.404, 7.352, 8.354], [8.251, 6.157, 5.635], [1.647, 2.975, 7.433], [6.047, 0.08, 6.069], [1.132, 4.184, 14.163], [5.942, 1.275, 8.405], [9.737, 2.607, 12.364], [10.173, 9.781, 5.81], [5.625, 0.019, 9.354], [8.738, 3.546, 5.65], [4.21, 0.087, 10.166], [0.667, 8.96, 8.375], [7.393, 2.303, 15.065], [2.293, 9.372, 11.739], [3.904, 8.153, 15.039], [1.975, 6.669, 19.941], [2.031, 4.31, 22.244], [9.028, 4.304, 22.25], [0.279, 0.168, 21.952], [0.285, 6.893, 23.345], [7.031, 7.594, 19.638], [5.331, 6.735, 20.048], [7.282, 5.419, 21.965], [8.974, 10.376, 18.512], [7.282, 0.17, 21.959], [5.534, 5.749, 23.776], [0.264, 2.89, 21.761], [3.781, 1.64, 23.345], [8.945, 4.028, 20.144], [2.029, 0.5, 23.762], [0.432, 6.598, 17.901], [5.528, 2.938, 23.73], [7.19, 6.173, 18.205], [2.039, 8.193, 23.708], [3.798, 8.142, 21.757], [0.276, 1.641, 23.344], [9.693, 0.121, 14.618], [3.789, 6.895, 23.344], [8.415, 7.57, 14.592], [9.035, 8.19, 23.722], [8.919, 6.008, 16.444], [2.035, 5.753, 23.768], [2.023, 2.94, 23.711], [5.535, 9.555, 22.24], [0.272, 7.928, 19.643], [9.031, 0.495, 23.77], [3.784, 0.17, 21.95], [5.539, 8.191, 23.72], [7.193, 2.644, 19.668], [5.395, 10.391, 18.413], [5.534, 4.304, 22.253], [3.577, 9.364, 18.237], [3.891, 2.711, 19.555], [5.66, 9.281, 20.067], [7.402, 7.402, 16.475], [5.526, 0.495, 23.768], [8.176, 8.658, 17.856], [2.112, 3.992, 20.108], [7.278, 1.641, 23.352], [5.528, 3.878, 19.982], [9.03, 9.554, 22.243], [4.763, 1.787, 15.167], [9.038, 5.748, 23.774], [3.789, 2.891, 21.764], [9.688, 1.132, 17.022], [3.786, 5.417, 21.96], [3.161, 2.198, 16.263], [7.874, 3.453, 17.871], [4.14, 1.395, 17.92], [5.556, 1.385, 19.886], [9.022, 2.938, 23.728], [7.277, 2.888, 21.767], [2.033, 9.559, 22.237], [9.171, 9.295, 20.179], [0.281, 5.416, 21.959], [3.711, 7.79, 19.667], [9.068, 1.511, 19.747], [0.234, 2.694, 19.716], [1.857, 1.513, 19.386], [7.177, 0.852, 17.897], [9.082, 6.736, 19.811], [1.968, 5.237, 18.446], [1.956, 9.236, 20.137], [0.279, 8.141, 21.759], [7.287, 6.895, 23.352], [8.998, 5.261, 18.378], [7.288, 8.139, 21.762], [5.36, 8.532, 13.942], [2.21, 3.233, 14.892], [5.74, 8.299, 17.649], [2.053, 10.391, 18.512], [0.367, 9.535, 18.102], [5.753, 5.444, 14.197], [6.499, 9.04, 15.267], [1.936, 0.592, 16.554], [10.369, 3.172, 13.758], [8.923, 3.91, 11.796], [0.048, 6.78, 16.003], [0.855, 5.402, 15.174], [3.206, 3.702, 17.742], [3.367, 6.613, 17.831], [0.204, 8.509, 15.425], [4.437, 7.406, 16.641], [9.17, 9.053, 13.815], [4.709, 9.567, 12.508], [1.266, 6.959, 11.151], [0.328, 10.305, 16.095], [8.118, 2.076, 16.66], [0.272, 4.017, 18.207]]}, "structure_after_r2SCAN": {"cell_angstrom": [10.5, 10.5, 29.0], "elements": "O O O O O O Si Si Si O O O Si O Si Si Si Si O O O O O Si O O O Si O O Si O O O Si O O O Si O O Si O O O O O Si Si O Si O O O O O Si O O Si O Si O Si Si Si O O Si O O O O Hf Hf O Hf Hf O O Hf O O O Hf O O O O O O O Hf O Hf O O O O O Hf Hf O O O Hf Hf Hf O Hf O Hf O O O Hf O Hf O O O O O Hf O O O O O Hf O O Hf O Hf O O O Hf O O Hf Hf O Nb O O Ga O Ga O O O O Ga O O O O Ga Nb O O Ga Ga O", "tags": "1100110000001101000110000111010110110110110000010000101110000101010101111222211212222121212221212122212221121111211212122121111222121111111122121111111111111111111111", "positions_angstrom": [[1.81, 4.75, 12.79], [3.487, 5.487, 10.8], [2.245, 6.961, 6.01], [9.739, 0.756, 5.224], [0.52, 2.107, 11.37], [6.856, -0.011, 10.452], [4.377, 3.445, 6.792], [8.325, 4.834, 6.572], [2.793, 5.748, 6.939], [3.972, 4.904, 6.16], [1.731, 2.239, 8.862], [9.006, 8.667, 5.552], [5.966, 1.999, 14.129], [5.626, 3.504, 13.603], [6.05, 4.673, 8.8], [7.334, 0.37, 11.976], [5.438, 9.182, 6.628], [8.047, 7.608, 6.349], [8.058, 1.578, 6.995], [1.212, 4.404, 10.272], [4.047, 7.992, 10.367], [2.16, 9.079, 7.761], [0.265, 2.458, 6.8], [9.608, 6.411, 8.583], [4.755, 3.789, 8.352], [7.131, 4.011, 9.832], [10.305, 8.427, 12.318], [1.009, 8.459, 11.266], [3.973, 8.956, 5.953], [5.608, 5.938, 15.575], [6.451, 1.424, 6.872], [8.703, 1.255, 12.131], [5.578, 6.645, 12.919], [10.213, 9.863, 7.431], [8.696, 4.22, 10.22], [9.664, 3.139, 9.431], [1.187, 9.284, 5.353], [5.607, 6.08, 9.426], [1.951, 5.379, 11.311], [9.506, 5.06, 7.685], [9.187, 5.795, 10.031], [3.795, 9.357, 11.184], [5.422, 9.258, 8.271], [1.712, 4.614, 7.41], [3.032, 2.526, 6.678], [6.487, 8.022, 6.222], [5.645, 2.652, 6.16], [4.084, 6.535, 9.702], [9.346, 2.083, 6.134], [3.34, 6.514, 8.251], [2.411, 8.58, 6.225], [6.914, 4.845, 7.419], [6.163, 1.162, 12.748], [8.411, 7.38, 7.958], [0.516, 9.274, 9.941], [7.624, 9.431, 12.7], [0.696, 2.899, 9.977], [0.404, 7.352, 8.354], [8.251, 6.157, 5.635], [1.647, 2.975, 7.433], [6.047, 0.08, 6.069], [1.203, 3.958, 14.115], [5.942, 1.275, 8.405], [9.723, 2.506, 12.32], [10.173, 9.781, 5.81], [5.642, -0.001, 9.347], [8.738, 3.546, 5.65], [4.252, 0.065, 10.206], [0.667, 8.96, 8.375], [7.359, 1.961, 14.94], [2.279, 9.343, 11.74], [3.742, 7.865, 14.949], [1.896, 6.146, 19.806], [1.934, 3.749, 22.098], [8.932, 3.743, 22.104], [0.183, -0.393, 21.806], [0.188, 6.332, 23.199], [6.938, 7.083, 19.485], [5.237, 6.213, 19.876], [7.186, 4.858, 21.819], [8.897, 9.879, 18.381], [7.186, -0.391, 21.813], [5.437, 5.188, 23.63], [0.167, 2.329, 21.615], [3.684, 1.079, 23.199], [8.858, 3.509, 19.989], [1.933, -0.061, 23.616], [0.346, 6.174, 17.786], [5.431, 2.377, 23.583], [7.077, 5.694, 17.999], [1.943, 7.632, 23.562], [3.702, 7.581, 21.611], [0.179, 1.08, 23.198], [9.679, -0.194, 14.45], [3.692, 6.334, 23.198], [8.289, 7.219, 14.433], [8.938, 7.63, 23.576], [8.851, 5.588, 16.279], [1.938, 5.192, 23.622], [1.926, 2.379, 23.565], [5.438, 8.994, 22.094], [0.176, 7.417, 19.508], [8.934, -0.066, 23.624], [3.687, -0.391, 21.804], [5.442, 7.63, 23.574], [7.096, 2.1, 19.532], [5.309, 9.899, 18.27], [5.437, 3.743, 22.107], [3.479, 8.887, 18.083], [3.797, 2.205, 19.408], [5.57, 8.754, 19.915], [7.298, 6.962, 16.309], [5.429, -0.066, 23.622], [8.044, 8.195, 17.719], [1.999, 3.476, 19.95], [7.182, 1.08, 23.206], [5.44, 3.345, 19.839], [8.933, 8.993, 22.097], [4.737, 1.434, 15.022], [8.941, 5.187, 23.628], [3.692, 2.33, 21.618], [9.595, 0.681, 16.906], [3.69, 4.856, 21.814], [3.125, 1.774, 16.117], [7.754, 2.971, 17.751], [4.098, 0.934, 17.752], [5.449, 0.848, 19.766], [8.925, 2.377, 23.582], [7.18, 2.327, 21.621], [1.936, 8.998, 22.091], [9.064, 8.762, 20.027], [0.184, 4.855, 21.813], [3.623, 7.272, 19.52], [8.988, 0.992, 19.62], [0.138, 2.215, 19.56], [1.764, 1.012, 19.235], [7.091, 0.379, 17.773], [8.966, 6.211, 19.648], [1.865, 4.756, 18.28], [1.866, 8.714, 19.986], [0.182, 7.58, 21.613], [7.19, 6.334, 23.205], [8.868, 4.764, 18.211], [7.192, 7.578, 21.616], [5.214, 8.238, 13.884], [2.248, 2.917, 14.761], [5.629, 7.834, 17.49], [1.954, 9.895, 18.372], [0.274, 9.074, 17.974], [5.654, 5.186, 13.928], [6.41, 8.73, 15.148], [1.87, 0.19, 16.41], [10.377, 3.046, 13.708], [8.922, 3.832, 11.776], [-0.036, 6.422, 15.923], [0.985, 5.102, 15.23], [3.117, 3.223, 17.608], [3.263, 6.138, 17.668], [0.045, 8.153, 15.327], [4.28, 7.029, 16.505], [9.106, 8.717, 13.714], [4.692, 9.434, 12.531], [1.383, 6.892, 11.108], [0.252, 9.96, 15.939], [8.018, 1.604, 16.538], [0.167, 3.554, 18.047]]}, "run_times": ["melt and quench of 2 cells with the learned potential PET-MAD, 64 runs (166 atoms): 2,062 to 4,913 s each on 4 vCPUs (AMD EPYC, Intel Xeon).", "r²SCAN relaxation, 128 runs (166 atoms): 105 to 1,262 s each on 16 vCPUs (AMD EPYC, Intel Xeon).", "HSE06 single point, 4 runs (166 atoms): 441 to 734 s each on 16 vCPUs (AMD EPYC)."]}